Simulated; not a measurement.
{"formula": "BaAu12", "space_group": "I4/mmm", "property": "electric field gradients and quadrupole couplings", "method": {"name": "r²SCAN", "program": "dft", "known_error": "These runs use's own PAW data, which differ from the ground state's."}, "notes": ["The gradients are for atoms at rest. Vzz is the tensor's principal value of largest size. A coupling is the size of eQVzz/h, for the isotope's tabulated quadrupole moment Q (Stone, IAEA, INDC(NDS)-0833, 2021). A site's number counts its element's sites in the structure's order.", "Spin–orbit coupling is left out, which can move the gradients at and beside Au. In our tests it moved some heavy elements' by next to nothing, and Bi's in Bi₂Se₃ by over half."], "caution": "Some of these results are doubtful; see the notes after them.", "values": {"sites": {"Ba": {"Vzz_1e21_V_per_m2": null}, "Au1": {"Vzz_1e21_V_per_m2": 19.2, "asymmetry": 0.86, "Vzz_axis": "at 68° to its shortest bond (to Au)", "isotope": "197Au", "quadrupole_coupling_size_MHz": 254, "highest_NQR_line_MHz": 142}, "Au2": {"Vzz_1e21_V_per_m2": -12.0, "asymmetry": 0.77, "Vzz_axis": "at right angles to c", "isotope": "197Au", "quadrupole_coupling_size_MHz": 158, "highest_NQR_line_MHz": 86.6}, "Au3": {"Vzz_1e21_V_per_m2": -21.8, "asymmetry": 0.05, "Vzz_axis": "at right angles to c", "isotope": "197Au", "quadrupole_coupling_size_MHz": 288, "highest_NQR_line_MHz": 144}}}, "structure": {"cell": {"a": 9.492, "c": 5.7}, "sites": [["Ba", "2a", 0, 0, 0], ["Au", "8f", 0.25, 0.25, 0.25], ["Au", "8i", 0.3516, 0, 0], ["Au", "8j", 0.2784, 0.5, 0]], "relaxed_in": "r²SCAN", "starting_structure": "a calculated one from the Alexandria database"}, "ground_state": {"method": "r²SCAN", "program": "dft", "energy_above_hull_meV_per_atom": 15, "magnetic_order": "none"}, "notes_on_the_results": {"notes": ["In 10²¹ V/m², Vzz comes out as +0.19 (asymmetry 0.00) at Ba. That isn't given as a value, since it changes much with the k-points.", "By Löwdin's projections in the DFT code, Au1's d orbitals hold 9.73 electrons, and dxy + dx²−y² − (dxz + dyz)/2 − dz² is −0.01, with z along the axis of Vzz; Au2's d orbitals hold 9.80 electrons, and dxy + dx²−y² − (dxz + dyz)/2 − dz² is +0.01, with z along the axis of Vzz; Au3's d orbitals hold 9.75 electrons, and dxy + dx²−y² − (dxz + dyz)/2 − dz² is +0.04, with z along the axis of Vzz. These counts move charge from anions to cations, so they compare only between sites with like neighbours, and to about 0.03 electron. A positive imbalance makes Vzz more positive, but uneven p orbitals, which aren't counted, often outweigh it.", "The gradient at Au1, Au2 and Au3 is less sure than the known error says. Those of linear gold(I) were 11 to 38% too small, and those of square-planar gold(III) up to 1.9 mm/s off, most of all where the measured one is near zero.", "Where the asymmetry is near 1, Vzz's sign and axis say little."]}, "run_times": {"this_property": ["r²SCAN single point with electric field gradients (13 atoms, 768 k-points): 2.2 min on 4 vCPUs (Intel Xeon).", "r²SCAN single point with electric field gradients on a coarser k-mesh as a check (13 atoms, 360 k-points): 51 s on 4 vCPUs (Intel Xeon).", "r²SCAN single point (13 atoms, 360 k-points): 34 s on 4 vCPUs (AMD EPYC).", "Together these used 15 vCPU-minutes."]}}